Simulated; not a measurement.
{"material": "amorphous Ga₃₇Zn₂₉Sn₂₁Al₁₃ oxide", "nominal_atomic_percent": {"Al": 5.28, "Ga": 15.04, "O": 59.35, "Sn": 8.54, "Zn": 11.79}, "how_its_cells_were_made": "The learned potential PET-MAD-S 1.6 cooled 6 melts of about 99 atoms (starting temperature 3300 to 4100 K) at 72 to 220 K/ps, with its pressure corrected to DFT's, to 45% of their starting temperature, and then to 300 K in a few ps. VASP, in r²SCAN+rVV10 without spin, then relaxed each glass's atoms and volume at 0 K. Springs kept the hot anions from pairing. So fast a quench leaves more disorder than a real glass has, and the composition may really crystallise or unmix.", "cells": 6, "density": {"method": "The volume that VASP's r²SCAN+rVV10 gave after the learned potential's quench.", "known_error": "It was 4% from the measured density (root mean square) in 45 oxide glasses and dense films.", "g_per_cm3": 5.35}, "thermal_conductivity": {"method": "Calculated by the harmonic theory of Allen and Feldman, in r²SCAN+rVV10 without spin, by our plane-wave PAW DFT code. That relaxed each cell's atoms again at its volume, to 0.003 eV/Å, and found its force constants by perturbation theory, at 500 eV and Γ. They were interpolated to 4×4×4 wavevectors, with the long-ranged forces of the Born charges. A mode's diffusivity sums its couplings to the others by the heat flux, and we gave that sum's delta function a Gaussian's standard deviation of 1.1 meV, which is four spacings of the lower half of the modes. The modes have Bose–Einstein statistics, and the structure is frozen at every temperature. Anharmonicity, the long free paths of sound waves, any electrons' heat and a film's interfaces are left out.", "known_error": "It usually reads low, and it failed its check on films. For about 55 bulk oxide glasses at room temperature, it gave a median 0.8 of the measured value, and 0.65 to 1.1 for eight in ten. About a quarter of those were measured as diffusivities, which we multiplied by our own heat capacities. For 19 oxide and nitride films the median was 0.8 too, but that range was 0.5 to 1.6, and it predicted the changes between one laboratory's films no better than assuming none. In–Zn and In–Ga–Zn oxides read 0.45 to 0.75, and no oxide of Hf or Zr could be checked. Other temperatures are nearly unchecked, and the cold values can be much lower still, as Si₃N₄'s was at 100 K.", "numerical_tests": "In tests on three to fourteen oxide cells each, other k-points, a higher cutoff or HSE06 moved the value at 300 K by under 2%. Twice the atoms moved Al₂O₃'s by 2%, and SiO₂'s by −1 ± 8%. VASP's force constants, with our own sum, agreed within 3% in two cells.", "at_300_k_w_per_m_k": 0.793, "its_standard_error_over_the_cells": 0.02, "by_cell_at_300_k_w_per_m_k": {"1": 0.774, "2": 0.739, "3": 0.842, "4": 0.829, "5": 0.755, "6": 0.82}, "thermal_diffusivity_at_300_k_mm2_per_s": 0.313, "by_temperature_w_per_m_k": {"100 K": 0.434, "150 K": 0.578, "200 K": 0.676, "250 K": 0.745, "300 K": 0.793, "400 K": 0.854, "500 K": 0.887, "600 K": 0.907}}, "minimum_thermal_conductivity": {"method": "Cahill and Pohl's formula, for comparison, with the speeds of sound from Voigt's averages of VASP's r²SCAN+rVV10 elastic constants. For those a learned potential proposed how the ions follow a strain.", "known_error": "For about 75 oxides and nitrides, the value at 300 K was a median 1.0 times the measured one, and 0.7 to 1.6 for eight in ten. Such cells' Young's moduli average about a fifth under the measured ones, so the speeds are probably a tenth low.", "longitudinal_and_transverse_speeds_km_per_s": [5.35, 2.79], "at_300_k_w_per_m_k": 1.0, "at_high_temperature_w_per_m_k": 1.1}, "thermodynamics": {"method": "Our harmonic sums over the same r²SCAN+rVV10 modes of our DFT code, at constant volume.", "known_error": "They weren't checked against measurements. They leave out anharmonicity, expansion, the glass transition and the configurational entropy.", "heat_capacity_j_per_g_k": {"100 K": 0.199, "150 K": 0.295, "200 K": 0.372, "250 K": 0.43, "300 K": 0.473, "400 K": 0.53, "500 K": 0.563, "600 K": 0.582}, "vibrational_entropy_at_300_k_j_per_k_and_mole_of_atoms": 19.7, "zero_point_energy_mev_per_atom": 69.9}, "vibrations": {"method": "Our sums over the same harmonic r²SCAN+rVV10 modes and Allen–Feldman diffusivities of our DFT code, with the cells pooled. A participation ratio is 1 where all atoms share a mode's energy equally.", "known_error": "They weren't checked against measurements. In four cells of various glasses, VASP's wavenumbers agreed within about 5 cm⁻¹ (root mean square). So small a cell describes the lowest band poorly, and overstates a localised mode's participation ratio.", "columns": ["per cent of the modes", "their mean diffusivity in mm²/s", "per cent of the conductivity at 300 K", "their mean participation ratio at Γ", "per cent of the infrared intensity at Γ, by the Born charges of every cell"], "by_wavenumber_per_cm": {"0 to 50": [1.6, 0.811, 5.5, 0.14, 0.3], "50 to 100": [7.3, 0.494, 15.3, 0.26, 0.9], "100 to 150": [10.3, 0.422, 18.1, 0.33, 1.7], "150 to 200": [9.3, 0.386, 14.5, 0.39, 2.7], "200 to 250": [8.9, 0.339, 11.7, 0.41, 4.9], "250 to 300": [7.7, 0.283, 8.1, 0.4, 6.6], "300 to 350": [6.7, 0.237, 5.6, 0.38, 7.2], "350 to 400": [5.7, 0.194, 3.7, 0.3, 6.7], "400 to 450": [5.1, 0.179, 2.8, 0.25, 7.1], "450 to 500": [5.8, 0.194, 3.2, 0.25, 11.0], "500 to 550": [6.1, 0.218, 3.4, 0.24, 12.8], "550 to 600": [5.5, 0.202, 2.6, 0.22, 9.9], "600 to 650": [4.8, 0.186, 1.9, 0.18, 8.2], "650 to 700": [4.5, 0.179, 1.6, 0.17, 7.2], "700 to 750": [4.5, 0.161, 1.2, 0.14, 5.9], "750 to 800": [3.3, 0.115, 0.6, 0.1, 2.8], "800 to 850": [2.1, 0.086, 0.2, 0.07, 2.6], "850 to 900": [0.8, 0.053, 0.1, 0.04, 1.2], "900 to 950": [0.1, 0.059, 0.0, 0.02, 0.2], "950 to 1000": [0.1, 0.02, 0.0, 0.02, 0.1]}}, "dielectric_response": {"method": "Perturbation theory in r²SCAN+rVV10 by our DFT code, on a shifted 2×2×2 mesh, with the ions' part from the harmonic modes at Γ. One soft mode can dominate that part in a cell, so these are medians over every cell.", "known_error": "These weren't themselves checked against measurements. In 356 oxide cells both constants were a median 2% above those of a method in VASP, whose static constant erred by about 25% against measured oxides. That one was 1.6 to 1.8 times too high for five of nine films with much La or Zr, and only 0.4 to 0.6 of the four highest measured constants, those of Nb₂O₅, SrTa₂O₆, LaLuO₃ and a bismuth borate.", "electronic_dielectric_constant": 3.73, "static_dielectric_constant": 12.4, "mean_born_charges_e": {"Al": 2.81, "Ga": 2.96, "O": -1.99, "Sn": 3.9, "Zn": 2.11}}, "notes_on_the_results": {"remarks": ["1 of the 6 melts showed Bragg peaks at first, and ended amorphous only when cooled again, faster."]}, "run_times": ["r²SCAN+rVV10 relaxation, perturbation theory with a field and Allen–Feldman sums in our DFT code, 6 runs (96 to 101 atoms): 490 to 863 s each on 16 vCPUs (AMD EPYC, Intel Xeon)."]}